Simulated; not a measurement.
{"title": "Selective deposition: a molecule's loss from a full layer of SiMe₂(NMe₂)₂ [bis(dimethylamino)dimethylsilane] on amorphous HfO₂ with 6.7 OH per nm², by H₂O [water]", "notation": "A star marks what is bound to the surface. Where an atom or a bond is called the face's, it may be the layer's.", "scope": "Only a few sorts of loss were searched, and “the by-product” is whatever leaves the layer. No other isomer of what leaves was searched.", "series": [{"series": "Selective deposition: a molecule's loss from a layer of SiMe₂(NMe₂)₂ [bis(dimethylamino)dimethylsilane] on each surface, by H₂O [water]", "what_changes": "the surface"}, {"series": "Selective deposition: a molecule's loss from a layer of each inhibitor on amorphous HfO₂ with 6.7 OH per nm², by H₂O [water]", "what_changes": "the inhibitor"}, {"series": "Selective deposition: a molecule's loss from a layer of SiMe₂(NMe₂)₂ [bis(dimethylamino)dimethylsilane] on amorphous HfO₂ with 6.7 OH per nm², by each co-reactant", "what_changes": "the co-reactant"}], "method": {"slab": "The slab was cut from a glass that the learned potential PET-MAD-S 1.6 quenched from the melt, and that r²SCAN+rVV10 relaxed to zero stress. Its lower part is held, and carries three split water molecules. That potential placed the water, and annealed the slab, and r²SCAN+rVV10 then chose among several forms. It carries a layer of SiC₄H₁₂N from SiMe₂(NMe₂)₂, held by Si–O bonds, in place of some of the face's H (SiMe₂(NMe₂)₂ + H* → SiC₄H₁₂N* + C₂H₇N), with 2 in the cell, or 1.7 per nm². Learned potentials proposed that packing, and it's full by our own criterion. For each sort of loss up to three molecules were tried, from the half that the potential finds better held (or the nearest pairs, for a disulfide), and the easiest is given. A weaker one may go sooner, and the last ones later. For this record DFT relaxed all but the 49 held atoms of the slab's 139 (Hf₂₈Si₂C₈H₃₆N₂O₆₃), in a periodic cell of 11.05 by 10.82 Å at 92° (1.19 nm²) that is 32.5 Å high.", "dft": "Plane-wave PAW DFT, with a cutoff of 540 eV (around which the plane waves fade out), the Γ point alone, Gaussian smearing of 0.01 eV and a dipole correction. Each gas is one molecule in a box, at the same cutoff. Structures were converged on r²SCAN+rVV10's own forces, to 0.03 eV/Å unless a doubt says otherwise, by our optimiser, in which a learned potential only chooses the next point. Each energy is then a single point with a search for lower electronic states, magnetic ones included. The values in HSE06-D3(BJ), optB88-vdW, rev-vdW-DF2 and ωB97M-V are such single points on r²SCAN+rVV10's structures, and not those methods' own minima or saddles.", "search_for_poses": "The bound state is the lowest unreacted one that the searches for reactions met, so only places near the reacting sites were tried.", "search_for_reactions": "The sorts of reaction were chosen by rule, from the molecule's groups and the face's sites. Each was searched with the potential PET-MAD (PET-MAD-S 1.6, learned from r²SCAN without spin), with D3(BJ) added, from many docked starts at a few sites of each kind, by climbing from half-made bonds and by driving them. DFT followed the likeliest paths of the likeliest sorts, going by their tops and by how firmly their products are held. A product is its own path's, and a lower one may lie at another site. A saddle has a negative curvature in DFT, and was followed down on both sides. No barrier was searched for between the gas, the bound state and a path's own start. A lower path, or another reaction altogether, may exist.", "warnings": "The optimiser's points go through the program's interface for dynamics, which can warn of a trajectory's energy whenever the search jumps to an unrelated structure. A real change of electronic state at a given structure shows against its single point, and is then listed as a doubt.", "states": "All of these are r²SCAN+rVV10's, unless a key names another method. An atom's number is its place in the cell, and a bonded neighbour is any atom within about 1.3 times the sum of the covalent radii, which at a saddle can be a mere contact. Energies count from the surface before the step, with any arriving gas far away. An imaginary wavenumber is from DFT's curvature along a direction that the optimiser's model gave, so its size is a lower limit. A slab's gap and edges are those of the whole thin slab at its k-points, surface states and underside included, so they aren't the material's own. Where a molecule has no bound empty level, its LUMO is a state of its box. The dipole is the whole cell's, and is positive where its positive end is on top. Lists of vibrations hold the other atoms still, and so can give a smaller imaginary one. Positions are those of the molecule and the atoms that hold it, with the vacuum along +z."}, "known_errors": ["This method's transition states missed our check against measurements: r²SCAN+rVV10 put 18 of 19, mostly of small molecules on silicon and metals, lower against the gas than experiments do, and was off by 0.38 eV on average (76% of their mean size, or 3.7 decades in a rate at 250 °C), and rev-vdW-DF2 by 0.30 eV (59%). A second check judged r²SCAN+rVV10's mean errors by pass marks that we fixed beforehand. Its measurements are mostly of small molecules, and its desorptions mostly of weakly bound ones, near 200 K. The 55 free-energy barriers to desorption from metals were 22% off, mostly too high, which passes, but is no better than guessing one value for all (rev-vdW-DF2 was 30% off, mostly too low, and misses). Without Au and Ag r²SCAN+rVV10's error is 32%, which would miss. The 31 on bare oxides and graphite were 18% off, which passes (rev-vdW-DF2 was 29% off, and misses). The 20 prefactors of desorption were 1.5 decades off, mostly too high, which only just passes, but is no better than guessing one value for all. The 16 free-energy barriers to a first reaction on metals were 26% off, mostly too low, which misses (rev-vdW-DF2 was 26% off, mostly too low, and misses). The 14 free-energy barriers to a layer's decomposition on metals were 51% off, mostly too high, which misses, and is no better than guessing one value for all (rev-vdW-DF2 was 50% off, and misses). The worst was four times too high, in a perfect layer that left its fragments no free site, and 3 more layers gave no value. The 10 chances that a precursor reacts at a collision were 4.2 decades off, too high in 8, which misses, and is no better than guessing one value for all (rev-vdW-DF2 was 4.0 decades off, too high in 8, and misses). About half of those references are our estimates from the dose that saturates a face, whereas the calculation is for its best site. The 12 chances that H₂ or CH₄ reacts at a collision with a metal were 1.6 decades off, too high in 12, which passes (rev-vdW-DF2 was 1.0 decades off, too high in 10, and passes). The 43 full layers' densities were 27% off, which misses. On metals the outcome was right for 42 of 43 molecules that react on heating, and 18 of 27 that leave whole, which misses. Another 5 of its slowest cases hadn't ended. No rate was checked for a precursor of Mo, Ru or Hf, on a native oxide, or for any precursor on a layer.", "Outside the rates, energies are electronic ones, extrapolated to no smearing, with no zero-point, thermal or entropy terms and no spin–orbit coupling. They hold for this slab and coverage, and the slab's size wasn't varied for this case.", "The layer is one small, perfect patch, and its neighbours' rearranging adds noise to every energy. A molecule beside a gap, a step or an earlier loss may go much sooner. One that has made further bonds to the face or to its neighbours, which this layer leaves out, may go much later.", "These are calculated steps on ideal slabs, and no forecast of whether or where a film grows, even where the methods agree. A rule that we built on such steps called 22 of 50 published cases of selective deposition rightly (44%), where always saying “no selectivity” gets 25."], "doubts": ["This is one patch of 1.2 nm² of one glass, whose sites differ from each other and from other patches'."], "binding": {"value": {"quantity": "adsorption energy, which is negative where it binds. With its sign turned it's the barrier to desorption, if none lies in the way of adsorption", "eV": {"r²SCAN+rVV10": -0.62, "HSE06-D3(BJ)": -0.6, "optB88-vdW": -0.63, "rev-vdW-DF2": -0.57, "ωB97M-V": -0.58}, "agreement": "The slab's 5 methods with dispersion agree on the sign, and span 0.06 eV, or 10% of r²SCAN+rVV10's value."}, "held_by": "1 hydrogen bond between its H and the face's O and 1 hydrogen bond between its O and the face's H", "shortest_distances_Å": {"its H to the face's O": 1.76, "its O to the face's H": 1.8}, "states": {"the surface alone": {"bonded_neighbours_Å": {"O78": "Hf62 2.00, Hf84 2.16, Hf79 2.17", "H97": "O96 0.97"}, "bader_charges_e": {"O78": -1.36, "H97": 0.59}, "gap_eV": {"r²SCAN+rVV10": 4.33, "HSE06-D3(BJ)": 5.31}, "band_edges_from_the_vacuum_eV": {"r²SCAN+rVV10": {"highest_filled": -5.4, "lowest_empty": -1.07}, "HSE06-D3(BJ)": {"highest_filled": -6.08, "lowest_empty": -0.78}}, "dipole_e_Å": 0.68}, "the free molecule": {"bonded_neighbours_Å": {"O140": "H141 0.96, H142 0.96", "H142": "O140 0.96"}, "bader_charges_e": {"O140": -1.13, "H142": 0.57}, "homo_lumo_gap_eV": {"r²SCAN+rVV10": 7.22, "HSE06-D3(BJ)": 7.97}}, "the bound molecule": {"bonded_neighbours_Å": {"O78": "Hf62 2.01, Hf84 2.19, Hf79 2.19", "H97": "O96 0.98", "O140": "H141 0.96, H142 0.98", "H142": "O140 0.98"}, "bader_charges_e": {"O78": -1.36, "H97": 0.62, "O140": -1.2, "H142": 0.62, "sum over the atoms from the gas": -0.01}, "gap_eV": {"r²SCAN+rVV10": 4.34, "HSE06-D3(BJ)": 5.38}, "dipole_e_Å": 0.64}}, "vibrations": {"method": "r²SCAN+rVV10, harmonic, with imaginary wavenumbers written as negative", "moving_atoms": "H3O2", "zero_point_energy_less_the_reactants_eV": 0.09, "wavenumbers_per_cm": [3822, 3403, 3255, 1658, 1030, 919, 637, 597, 448, 407, 390, 342, 185, 131, 77]}, "positions_Å": "Hf62 -0.82 5.16 14.58; O78 0.74 5.06 15.85; Hf79 1.88 3.33 15.14; Hf84 1.94 6.82 15.35; O96 2.50 3.53 17.18; H97 1.82 3.89 17.79; O140 0.51 4.87 18.53; H141 0.93 5.64 18.92; H142 0.41 5.10 17.58"}, "reactions": [{"sort": "the group's replacement by the co-reactant", "equation": "C₄H₁₂NOSi* + H₂O → C₄H₁₃NOSi + OH*", "reacting_bonds": {"where_the_path's_search_began": "at a Hf atom bonded to seven O, for the first molecule that was tried", "bonds_to_form": ["H141–O102", "O140–Hf55"], "bonds_to_break": ["O140–H141"], "bonds_free_to_break_or_stay": ["O102–Hf55"]}, "outcome": "One saddle was found on the path.", "values": [{"quantity": "barrier, from the bound molecule to the highest saddle", "eV": {"r²SCAN+rVV10": 0.54, "HSE06-D3(BJ)": 0.62, "optB88-vdW": 0.54, "rev-vdW-DF2": 0.56, "ωB97M-V": 0.56}, "agreement": "The slab's 5 methods with dispersion span 0.08 eV, or 15% of r²SCAN+rVV10's value."}, {"quantity": "energy of the highest saddle, from the reactants apart", "eV": {"r²SCAN+rVV10": -0.08, "HSE06-D3(BJ)": 0.02, "optB88-vdW": -0.1, "rev-vdW-DF2": -0.01, "ωB97M-V": -0.02}, "agreement": "The slab's 5 methods with dispersion lie on both sides of zero, and span 0.12 eV, about a value near zero."}, {"quantity": "reaction energy with all the products on the surface, from the reactants apart", "eV": {"r²SCAN+rVV10": -0.1, "HSE06-D3(BJ)": -0.01, "optB88-vdW": -0.12, "rev-vdW-DF2": -0.01, "ωB97M-V": -0.11}, "agreement": "The slab's 5 methods with dispersion agree on the sign, and span 0.11 eV, or 110% of r²SCAN+rVV10's value."}, {"quantity": "reaction energy with the by-product in the gas, from the reactants apart", "eV": {"r²SCAN+rVV10": 0.99, "HSE06-D3(BJ)": 1.14, "optB88-vdW": 1.13, "rev-vdW-DF2": 0.94, "ωB97M-V": 1.01}, "agreement": "The slab's 5 methods with dispersion agree on the sign, and span 0.20 eV, or 20% of r²SCAN+rVV10's value."}, {"quantity": "desorption energy of the by-product, which includes the surface's relaxation afterwards, with no barrier searched for", "eV": {"r²SCAN+rVV10": 1.09, "HSE06-D3(BJ)": 1.16, "optB88-vdW": 1.25, "rev-vdW-DF2": 0.95, "ωB97M-V": 1.12}, "agreement": "The slab's 5 methods with dispersion agree on the sign, and span 0.30 eV, or 28% of r²SCAN+rVV10's value."}], "states": [{"state": "the path's start", "is": "a minimum", "energy_eV": -0.38, "lengths_Å": {"H141–O102": 2.08, "O140–Hf55": 2.56, "O140–H141": 0.97, "O102–Hf55": 2.08}}, {"state": "the saddle", "is": "a saddle", "energy_eV": -0.08, "lengths_Å": {"H141–O102": 1.11, "O140–Hf55": 2.2, "O140–H141": 1.32, "O102–Hf55": 2.35}, "angles_deg": {"O140–H141–O102": 149, "Hf55–O102–H141": 73, "H141–O140–Hf55": 76, "O102–Hf55–O140": 62}, "imaginary_wavenumber_per_cm": 187, "bonded_neighbours_Å": {"Hf55": "O81 2.02, O70 2.09, O72 2.15, O94 2.17, O96 2.19, O140 2.20, O102 2.35, H141 2.29", "O102": "H141 1.11, Si104 1.66, Hf55 2.35", "O140": "H142 0.96, Hf55 2.20", "H141": "O102 1.11, Hf55 2.29"}, "bader_charges_e": {"Hf55": 2.75, "O102": -1.52, "O140": -1.25, "H141": 0.63}, "gap_eV": {"r²SCAN+rVV10": 4.38, "HSE06-D3(BJ)": 5.18}, "dipole_e_Å": 0.82}, {"state": "the path's end", "is": "a minimum", "energy_eV": -0.1, "lengths_Å": {"H141–O102": 1.02, "O140–Hf55": 2.12, "O140–H141": 1.55, "O102–Hf55": 2.45}, "bonded_neighbours_Å": {"Hf55": "O81 2.01, O70 2.09, O140 2.12, O72 2.16, O94 2.17, O96 2.20, O102 2.45", "O102": "H141 1.02, Si104 1.68, Hf55 2.45", "O140": "H142 0.96, Hf55 2.12", "H141": "O102 1.02"}, "bader_charges_e": {"Hf55": 2.75, "O102": -1.51, "O140": -1.26, "H141": 0.64}, "gap_eV": {"r²SCAN+rVV10": 4.38, "HSE06-D3(BJ)": 5.17}, "dipole_e_Å": 0.83}, {"state": "the surface after the step", "is": "a minimum", "lengths_Å": {"O140–Hf55": 2.0}, "bonded_neighbours_Å": {"Hf55": "O140 2.00, O70 2.04, O81 2.11, O96 2.18, O72 2.19, O94 2.22, O51 2.48", "O140": "H142 0.96, Hf55 2.00"}, "bader_charges_e": {"Hf55": 2.74, "O140": -1.25}, "gap_eV": {"r²SCAN+rVV10": 4.3, "HSE06-D3(BJ)": 5.38}, "band_edges_from_the_vacuum_eV": {"r²SCAN+rVV10": {"highest_filled": -5.6, "lowest_empty": -1.3}, "HSE06-D3(BJ)": {"highest_filled": -6.3, "lowest_empty": -0.92}}, "dipole_e_Å": 0.52}, {"state": "the leaving gas", "is": "a molecule of SiC₄H₁₃NO", "lengths_Å": {"H141–O102": 0.96}, "bonded_neighbours_Å": {"O102": "H141 0.96, Si104 1.65", "H141": "O102 0.96"}, "bader_charges_e": {"O102": -1.43, "H141": 0.58}, "homo_lumo_gap_eV": {"r²SCAN+rVV10": 4.87, "HSE06-D3(BJ)": 5.26}}], "vibrations_at_its_top": {"method": "r²SCAN+rVV10, harmonic, with imaginary wavenumbers written as negative", "moving_atoms": "C4H16NO2Si", "zero_point_energy_less_the_reactants_eV": 0.03, "wavenumbers_per_cm": [3832, 3643, 3118, 3108, 3102, 3101, 3094, 3089, 3043, 3022, 3015, 3011, 3006, 2950, 2942, 1754, 1514, 1490, 1483, 1467, 1456, 1452, 1451, 1440, 1437, 1430, 1329, 1291, 1286, 1275, 1171, 1167, 1116, 1115, 1077, 1042, 970, 892, 851, 829, 800, 793, 767, 752, 685, 681, 624, 587, 562, 526, 478, 396, 362, 342, 319, 270, 266, 242, 234, 205, 193, 185, 173, 150, 144, 120, 106, 78, 56, 47, -11, -155]}, "positions_Å": {"the saddle": "Hf55 4.14 4.91 17.02; O102 5.65 5.62 18.68; Si104 7.03 5.07 19.42; C105 6.60 4.88 21.22; H106 5.70 4.28 21.36; H107 7.41 4.42 21.79; H108 6.41 5.87 21.65; C109 8.41 6.29 19.18; H110 8.75 6.42 18.15; H111 9.28 5.96 19.77; H112 8.11 7.27 19.54; C113 7.33 2.30 19.57; N114 7.51 3.51 18.76; C115 8.70 3.40 17.92; H116 6.41 2.36 20.14; H117 8.16 2.15 20.26; H118 7.26 1.43 18.91; H119 8.78 4.26 17.25; H120 8.62 2.52 17.28; H121 9.62 3.32 18.50; O140 3.47 4.85 19.11; H141 4.69 5.35 19.19; H142 2.80 5.52 19.30", "the surface after the step": "O51 3.89 2.83 15.23; Hf55 4.19 4.72 16.82; O70 5.87 5.36 15.86; O72 5.10 2.86 17.52; O81 3.21 5.19 15.01; O94 3.00 6.57 17.13; O96 2.37 3.59 17.24; O140 4.87 5.26 18.62; H142 4.46 5.90 19.21"}}, {"sort": "the group's removal with the co-reactant", "equation": "C₄H₁₂NSi* + H₂O → C₄H₁₃NOSi + H*", "reacting_bonds": {"where_the_path's_search_began": "with its hydrogen going to an O atom bonded to one Hf and one Si, for the first molecule that was tried", "bonds_to_form": ["Si104–O140", "H141–O102"], "bonds_to_break": ["O140–H141", "Si104–O102"]}, "outcome": "One saddle was found on the path.", "doubts": ["Some of these results are doubtful; see the notes after them."], "values": [{"quantity": "barrier, from the bound molecule to the highest saddle", "eV": {"r²SCAN+rVV10": 1.43, "HSE06-D3(BJ)": 1.57, "optB88-vdW": 1.48, "rev-vdW-DF2": 1.47, "ωB97M-V": 1.4}, "agreement": "The slab's 5 methods with dispersion span 0.17 eV, or 12% of r²SCAN+rVV10's value."}, {"quantity": "energy of the highest saddle, from the reactants apart", "eV": {"r²SCAN+rVV10": 0.81, "HSE06-D3(BJ)": 0.97, "optB88-vdW": 0.85, "rev-vdW-DF2": 0.89, "ωB97M-V": 0.82}, "agreement": "The slab's 5 methods with dispersion agree on the sign, and span 0.16 eV, or 20% of r²SCAN+rVV10's value."}, {"quantity": "reaction energy with all the products on the surface, from the reactants apart", "eV": {"r²SCAN+rVV10": 0.31, "HSE06-D3(BJ)": 0.48, "optB88-vdW": 0.39, "rev-vdW-DF2": 0.41, "ωB97M-V": 0.36}, "agreement": "The slab's 5 methods with dispersion agree on the sign, and span 0.17 eV, or 55% of r²SCAN+rVV10's value."}, {"quantity": "reaction energy with the by-product in the gas, from the reactants apart", "eV": {"r²SCAN+rVV10": 1.0, "HSE06-D3(BJ)": 1.14, "optB88-vdW": 1.13, "rev-vdW-DF2": 0.94, "ωB97M-V": 1.01}, "agreement": "The slab's 5 methods with dispersion agree on the sign, and span 0.20 eV, or 20% of r²SCAN+rVV10's value."}, {"quantity": "desorption energy of the by-product, which includes the surface's relaxation afterwards, with no barrier searched for", "eV": {"r²SCAN+rVV10": 0.68, "HSE06-D3(BJ)": 0.66, "optB88-vdW": 0.74, "rev-vdW-DF2": 0.53, "ωB97M-V": 0.66}, "agreement": "The slab's 5 methods with dispersion agree on the sign, and span 0.21 eV, or 31% of r²SCAN+rVV10's value."}], "notes": ["Where two minima follow each other on the path, the saddle between them wasn't located. They can differ in conformation or in bonding."], "states": [{"state": "the saddle", "is": "a saddle", "energy_eV": 0.81, "lengths_Å": {"Si104–O140": 2.25, "H141–O102": 0.97, "O140–H141": 2.51, "Si104–O102": 1.74}, "angles_deg": {"H141–O140–Si104": 57, "O102–Si104–O140": 69, "O140–H141–O102": 67, "Si104–O102–H141": 112}, "imaginary_wavenumber_per_cm": 121, "bonded_neighbours_Å": {"O102": "H141 0.97, Si104 1.74, Hf55 2.35", "Si104": "O102 1.74, O140 2.25, N114 1.76, C105 1.87, C109 1.89", "O140": "H142 0.96, Hf55 2.13, Si104 2.25", "H141": "O102 0.97"}, "bader_charges_e": {"O102": -1.4, "Si104": 3.08, "O140": -1.29, "H141": 0.6}, "gap_eV": {"r²SCAN+rVV10": 4.35, "HSE06-D3(BJ)": 5.08}, "dipole_e_Å": 0.88, "other_bonds_since_the_reactants": "Hf55–O140 formed"}, {"state": "the path's end", "is": "a minimum", "energy_eV": 0.31, "lengths_Å": {"Si104–O140": 1.69, "H141–O102": 0.96, "O140–H141": 2.5, "Si104–O102": 3.12}, "bonded_neighbours_Å": {"O102": "H141 0.96, Hf55 2.05", "Si104": "O140 1.69, N114 1.74, C109 1.86, C105 1.86", "O140": "H142 0.97, Si104 1.69, Hf55 2.55", "H141": "O102 0.96"}, "bader_charges_e": {"O102": -1.24, "Si104": 3.1, "O140": -1.45, "H141": 0.56}, "gap_eV": {"r²SCAN+rVV10": 4.34, "HSE06-D3(BJ)": 4.96}, "dipole_e_Å": 1.03, "other_bonds_since_the_reactants": "Hf55–O140 formed"}, {"state": "the surface after the step", "is": "a minimum", "lengths_Å": {"H141–O102": 0.96}, "bonded_neighbours_Å": {"O102": "H141 0.96, Hf55 2.00", "H141": "O102 0.96"}, "bader_charges_e": {"O102": -1.26, "H141": 0.56}, "gap_eV": {"r²SCAN+rVV10": 4.3, "HSE06-D3(BJ)": 5.37}, "band_edges_from_the_vacuum_eV": {"r²SCAN+rVV10": {"highest_filled": -5.6, "lowest_empty": -1.3}, "HSE06-D3(BJ)": {"highest_filled": -6.29, "lowest_empty": -0.93}}, "dipole_e_Å": 0.52}], "notes_on_the_results": {"doubts": ["Si104–O102 parted between intermediate 1 and the path's end, where no saddle was located, so the saddles given are those of other parts of the step."]}}], "rates": {"about": "Rates are by transition-state theory, from each named method's energies on r²SCAN+rVV10's structures, with a value for each temperature. The spread is the range of the methods' logarithms. rev-vdW-DF2 and optB88-vdW are close kin, so their agreement shows little. Gases are ideal, with their translation, rigid rotation, symmetry number and spin. Calculated vibrations are r²SCAN+rVV10's harmonic ones, of the whole molecule and of the surface's light atoms that it engages. A small imaginary one counts as real, and any under 50 cm⁻¹ is raised to that. Estimated vibrations come from a rule of ours, which turns a gas's rigid motions into soft vibrations and is fitted to calculated ones, so their prefactors are only typical ones. On 919 calculated states, most of them outside that fit, it misses the free energy's thermal part by 12% on average (about 13-fold in a rate at 280 °C), and by far more with bulky ligands, so it's shifted to match a like calculated state where there is one. Every site is taken to cover 0.2 nm², to match the calculated one, to ignore its neighbours and to trap each molecule that strikes it while it's empty. Desorption follows from that by detailed balance. “At once” marks a constant over kT/h, about 10¹³ s⁻¹, where this theory fails and no spread is given. A reaction's rate is how fast an unreacted site is converted for good, if that were its only reaction. A layer's group that leaves as a molecule counts as lost only once it's in the gas. The rate includes the wait for a molecule, so it can't exceed the collisions, and methods that all reach that limit may still differ on the barrier. Tunnelling, other conformers and a weakly bound molecule's free gliding are left out, so the spread isn't the whole error. These are single steps on an ideal face, and not rates of growth.", "celsius": [150, 250, 350, 450], "gas_pressure_Pa": 10, "log10_collisions_with_a_site_per_second": [4.8, 4.7, 4.7, 4.7], "the_whole_molecule": {"vibrations": "calculated", "entropy_of_adsorption_J_per_mol_K_at_250_C_and_1_bar": -137, "desorption": {"log10_prefactor_per_second_at_250_C": 15.7, "arrhenius_activation_energy_eV_at_250_C": {"r²SCAN+rVV10": 0.52, "rev-vdW-DF2": 0.47, "optB88-vdW": 0.53, "HSE06-D3(BJ)": 0.5, "ωB97M-V": 0.48}, "log10_rate_constant_per_second": {"r²SCAN+rVV10": [9.4, 10.6, 11.4, 12.0], "rev-vdW-DF2": [10.0, 11.1, 11.9, 12.4], "optB88-vdW": [9.3, 10.5, 11.4, 11.9], "HSE06-D3(BJ)": [9.7, 10.9, 11.6, 12.2], "ωB97M-V": [10.0, 11.1, 11.8, 12.3], "spread": [0.7, 0.6, 0.5, 0.5]}}, "log10_share_of_sites_taken_if_it_did_not_react": {"r²SCAN+rVV10": [-4.7, -5.9, -6.7, -7.3], "rev-vdW-DF2": [-5.3, -6.4, -7.2, -7.7], "optB88-vdW": [-4.5, -5.8, -6.7, -7.3], "HSE06-D3(BJ)": [-4.9, -6.1, -6.9, -7.5], "ωB97M-V": [-5.2, -6.4, -7.1, -7.7], "spread": [0.8, 0.6, 0.5, 0.4]}}, "reactions": [{"equation": "C₄H₁₂NOSi* + H₂O → C₄H₁₃NOSi + OH*", "vibrations": "calculated", "over_its_transition_state_from_the_bound_molecule": {"log10_prefactor_per_second_at_250_C": 11.9, "arrhenius_activation_energy_eV_at_250_C": {"r²SCAN+rVV10": 0.47, "rev-vdW-DF2": 0.49, "optB88-vdW": 0.47, "HSE06-D3(BJ)": 0.55, "ωB97M-V": 0.49}, "log10_rate_constant_per_second": {"r²SCAN+rVV10": [6.2, 7.3, 8.0, 8.6], "rev-vdW-DF2": [6.0, 7.1, 7.9, 8.4], "optB88-vdW": [6.3, 7.3, 8.1, 8.6], "HSE06-D3(BJ)": [5.3, 6.5, 7.4, 8.0], "ωB97M-V": [6.0, 7.1, 7.9, 8.4], "spread": [1.0, 0.8, 0.7, 0.6]}}, "log10_reverse_rate_constant_per_second": {"r²SCAN+rVV10": ["at once", "at once", 13.0, 12.9], "rev-vdW-DF2": ["at once", "at once", "at once", 13.0], "optB88-vdW": ["at once", 13.0, 12.9, 12.9], "HSE06-D3(BJ)": ["at once", 12.9, 12.8, 12.8], "ωB97M-V": [12.2, 12.3, 12.4, 12.4], "spread": [null, null, null, 0.6]}, "desorption_of_its_by_product": {"log10_prefactor_per_second_at_250_C": 19.2, "arrhenius_activation_energy_eV_at_250_C": {"r²SCAN+rVV10": 0.97, "rev-vdW-DF2": 0.84, "optB88-vdW": 1.14, "HSE06-D3(BJ)": 1.05, "ωB97M-V": 1.01}, "log10_rate_constant_per_second": {"r²SCAN+rVV10": [7.6, 9.8, 11.3, 12.3], "rev-vdW-DF2": [9.1, 11.1, 12.4, "at once"], "optB88-vdW": [5.6, 8.2, 9.9, 11.2], "HSE06-D3(BJ)": [6.7, 9.1, 10.7, 11.8], "ωB97M-V": [7.1, 9.5, 11.0, 12.1], "spread": [3.5, 2.9, 2.5, null]}}, "log10_chance_that_a_colliding_molecule_reacts_before_it_leaves": {"r²SCAN+rVV10": [-8.8, -6.6, -5.1, -4.1], "rev-vdW-DF2": [-8.3, -6.2, -4.8, -4.1], "optB88-vdW": [-10.5, -8.0, -6.3, -5.0], "HSE06-D3(BJ)": [-10.7, -8.1, -6.4, -5.2], "ωB97M-V": [-9.1, -6.8, -5.3, -4.4], "spread": [2.4, 1.9, 1.6, 1.1]}, "log10_rate_per_site_per_second_if_it_were_the_only_reaction": {"r²SCAN+rVV10": [-4.0, -1.9, -0.4, 0.6], "rev-vdW-DF2": [-3.5, -1.4, -0.1, 0.5], "optB88-vdW": [-5.8, -3.3, -1.6, -0.4], "HSE06-D3(BJ)": [-5.9, -3.4, -1.7, -0.5], "ωB97M-V": [-4.3, -2.1, -0.6, 0.3], "spread": [2.4, 2.0, 1.6, 1.1]}}, {"equation": "C₄H₁₂NSi* + H₂O → C₄H₁₃NOSi + H*", "vibrations": "calculated and estimated", "over_its_transition_state_from_the_bound_molecule": {"log10_prefactor_per_second_at_250_C": 11.9, "log10_rate_constant_per_second": {"r²SCAN+rVV10": [-5.0, -1.8, 0.4, 2.0], "rev-vdW-DF2": [-5.4, -2.1, 0.1, 1.7], "optB88-vdW": [-5.6, -2.3, 0.0, 1.6], "HSE06-D3(BJ)": [-6.7, -3.1, -0.7, 1.0], "ωB97M-V": [-4.6, -1.4, 0.7, 2.2], "spread": [2.1, 1.7, 1.4, 1.2]}}, "log10_rate_per_site_per_second_if_it_were_the_only_reaction": {"r²SCAN+rVV10": [-9.7, -7.7, -6.3, -5.3], "rev-vdW-DF2": [-10.7, -8.5, -7.0, -5.9], "optB88-vdW": [-10.1, -8.1, -6.7, -5.6], "HSE06-D3(BJ)": [-11.6, -9.3, -7.7, -6.5], "ωB97M-V": [-9.8, -7.8, -6.4, -5.4], "spread": [1.9, 1.6, 1.4, 1.2]}}]}, "run_times": ["r²SCAN+rVV10 relaxation, with the learned potential PET-MAD choosing the steps, 11 runs (122 to 142 atoms): 61 to 508 s each on 16 vCPUs (AMD EPYC, Intel Xeon).", "r²SCAN+rVV10 single point, with a search for lower electronic states, 18 runs (122 to 142 atoms): 114 to 452 s each on 16 vCPUs (AMD EPYC, Intel Xeon).", "r²SCAN+rVV10 relaxation of a molecule in the DFT code, with the learned potential PET-MAD choosing the steps, 3 runs (3 to 20 atoms): 14 to 126 s each on 8 vCPUs (AMD EPYC, Intel Xeon).", "r²SCAN+rVV10 single point of a molecule in the DFT code, with a search for lower electronic states, 3 runs (3 to 20 atoms): 15 to 136 s each on 8 vCPUs (AMD EPYC, Intel Xeon).", "search for the step's paths with the learned potential PET-MAD and D3(BJ), 2 runs (142 atoms): 5,039 to 6,584 s each on 32 vCPUs (Intel Xeon).", "r²SCAN+rVV10 search for saddles and their ends in the DFT code, with the learned potential PET-MAD choosing the steps, 2 runs (142 atoms): 607 to 890 s each on 16 vCPUs (AMD EPYC).", "anneals by molecular dynamics, and relaxations with a learned potential, and not DFT, 2 runs (122 atoms): 20 to 22 s each on one shared H100.", "rev-vdW-DF2 single point of a molecule in the DFT code, with a search for lower electronic states, 3 runs (3 to 20 atoms): 9 to 61 s each on 8 vCPUs (AMD EPYC, Intel Xeon).", "optB88-vdW single point of a molecule in the DFT code, with a search for lower electronic states, 3 runs (3 to 20 atoms): 16 to 63 s each on 8 vCPUs (AMD EPYC, Intel Xeon).", "HSE06-D3(BJ) single point of a molecule in the DFT code, with a search for lower electronic states (3 atoms): 10 s on 8 vCPUs (AMD EPYC).", "ωB97M-V single point of a molecule in the DFT code, with a search for lower electronic states (3 atoms): 44 s on 8 vCPUs (AMD EPYC).", "HSE06-D3(BJ) single point of a molecule in the DFT code, with a search for lower electronic states, 2 runs (20 atoms): 12 to 13 s each on one H100.", "ωB97M-V single point of a molecule in the DFT code, with a search for lower electronic states, 2 runs (20 atoms): 17 to 20 s each on one H100.", "rev-vdW-DF2 single point, with a search for lower electronic states (139 atoms): 88 s on 16 vCPUs (AMD EPYC).", "optB88-vdW single point, with a search for lower electronic states (139 atoms): 56 s on 16 vCPUs (AMD EPYC).", "HSE06-D3(BJ) single point, with a search for lower electronic states (139 atoms): 22 s on one H100.", "ωB97M-V single point, with a search for lower electronic states (139 atoms): 50 s on one H100.", "rev-vdW-DF2 single points on 4 structures in the DFT code, with a search for lower electronic states, 2 runs (142 atoms): 264 to 289 s each on 16 vCPUs (AMD EPYC).", "optB88-vdW single points on 4 structures in the DFT code, with a search for lower electronic states, 2 runs (142 atoms): 243 to 427 s each on 16 vCPUs (AMD EPYC, Intel Xeon).", "HSE06-D3(BJ) single points on 4 structures in the DFT code, with a search for lower electronic states, 2 runs (142 atoms): 89 to 100 s each on one H100.", "ωB97M-V single points on 4 structures in the DFT code, with a search for lower electronic states, 2 runs (142 atoms): 207 to 231 s each on one H100.", "r²SCAN+rVV10 force constants by finite differences in the DFT code, 11 runs (122 to 142 atoms): 181 to 4,603 s each on 16 vCPUs (AMD EPYC, Intel Xeon).", "r²SCAN+rVV10 force constants by finite differences in the DFT code, 2 runs (3 to 20 atoms): 57 to 2,095 s each on 8 vCPUs (AMD EPYC, Intel Xeon)."]}